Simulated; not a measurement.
{"formula": "SrZrO3", "space_group": "Pnma", "property": "barrier to an ion's migration", "of": {"ion": "O", "charge": -2, "mechanism": "vacancy", "path": "the easiest that leads in all three directions"}, "method": {"name": "r²SCAN in a supercell, on paths from nudged elastic bands in the learned potential PET-MAD", "program": "The DFT code, with UPET 0.3.1 and ASE 3.30 for the paths", "known_error": "For doubly charged ions in crystals without moments we have compared only four barriers with measurements, which plain r²SCAN missed by 0.1 to 0.3 eV, three of them too low."}, "notes": ["The barrier is the least energy, above the lowest form of one isolated vacancy, at which the hops that were found join into one network in three directions. The energy to make the vacancy, its binding to other defects, and zero-point motion are left out.", "The supercell has 80 atoms and repeats every 11.6 Å, with the crystal's lattice held. The vacancy is made by removing O²⁻, against a uniform background charge, so no polaron goes with it.", "The potential's own values come from structures that the learned potential PET-MAD relaxed and DFT didn't. The potential was trained on r²SCAN, and has no notion of charge.", "Within one search, any second potential only recalculates the energies, with no atom moved, and its figures aren't given here.", "An element's sites are numbered in the order in which the structure lists them.", "Fixed settings of the search for hops, unless a run says otherwise: BFGS relaxes the defect's forms to 0.015 eV/Å or for 150 steps, whichever comes first. A band starts with 5 to 9 images between its ends, and has springs of 1 eV/Å² and the improved tangent. FIRE moves it to 0.3 eV/Å or for 25 steps, and then, with its top image climbing and looser limits for the others, to 0.04 eV/Å or for 80 steps. A band that passes a resting place is split there. A top image that hasn't settled is then moved on its own, by BFGS. A hop is given up if its ends relax to other places, if over 0.12 eV/Å is left on its top image, or if an atom jumps over 2.2 Å between images. In a larger cell BFGS relaxes each form and saddle to 0.01 eV/Å or for 110 steps, with a saddle kept from moving along its band. Any band still running 120 minutes into the search is stopped, and so is any relaxation at 180 minutes.", "Fixed settings of DFT's correction of a hop: it takes up to 10 quasi-Newton steps, which start from the potential's force constants and move no atom over 0.2 Å. They end once the next is predicted to change the energy by under 0.02 eV, or 0.06 after the last that is allowed, and that change is added. A saddle whose first forces reach 0.15 eV/Å (rms) is also tested by a step off it, if any step is left.", "The remaining notes are on the crystal's structure and ground state.", "The gap in r²SCAN is typically 20 to 30% too narrow, by our tests."], "caution": "Some of these results are doubtful; see the notes after them.", "values": {"barrier_in_all_three_directions_eV": 0.61, "hops_calculated_in_DFT": [{"between": "O1 and O2", "length_Å": 2.95, "direction": "along ⟨221⟩", "saddle_above_the_lowest_form_eV": 0.56}, {"between": "O2 and O2", "length_Å": 3.0, "saddle_above_the_lowest_form_eV": 0.59}, {"between": "O2 and O2", "length_Å": 2.95, "direction": "in the ac plane", "saddle_above_the_lowest_form_eV": 0.61}, {"between": "O1 and O2", "length_Å": 2.99, "saddle_above_the_lowest_form_eV": 0.62}, {"between": "O1 and O2", "length_Å": 2.94, "saddle_above_the_lowest_form_eV": 0.63}, {"between": "O1 and O2", "length_Å": 3.0, "saddle_above_the_lowest_form_eV": 0.69}], "energy_above_the_lowest_form_eV": {"O1": 0.0, "O2": 0.02}, "neighbours_of_the_moving_ion": {"at_the_limiting_saddle": "1 Zr at 1.96 Å and 2 Sr at 2.37 to 2.47 Å", "nearest_other_atom_there": "O at 2.81 Å", "nearest_Zr_there_had_they_not_moved": "1.84 Å", "nearest_Zr_when_it_is_on_its_lattice_site": "2 at 2.10 Å"}, "by_the_learned_potential_alone": {"barrier_in_all_three_directions_without_size_correction_eV": null, "energies_along_the_limiting_hop_without_size_correction_eV": [0.01, 0.27, 0.66, 1.03, 0.78, 0.37, 0.02], "limiting_hop_bows_by_Å": 0.4}}, "structure": {"cell": {"a": 5.84, "b": 8.209, "c": 5.793}, "sites": [["Sr", "4c", 0.0306, 0.25, 0.4933], ["Zr", "4a", 0, 0, 0], ["O", "4c", 0.4812, 0.25, 0.5745], ["O", "8d", 0.2145, 0.5393, 0.7143]], "relaxed_in": "r²SCAN", "starting_structure": "a measured one from the Crystallography Open Database"}, "ground_state": {"method": "r²SCAN", "program": "dft", "energy_above_hull_meV_per_atom": 0, "magnetic_order": "none"}, "notes_on_the_results": {"notes": ["As the potential relaxes it in this supercell, without DFT, the vacancy is lowest at O1. It is 0.01 eV higher at O2.", "The barrier isn't corrected for the strain between the defect and its periodic copies, which is often worth 0.1 eV. The potential's correction, from a cell of 320 atoms (16.4 Å), wasn't applied, since the potential is too far from r²SCAN here. By a sum over point charges, the charge's interaction with its copies makes the barrier too high by about 0.4 eV divided by the static permittivity, which wasn't calculated.", "On the potential's vacancy and saddle, r²SCAN found forces of 0.84 eV/Å (rms). Relaxing them in r²SCAN moved atoms by up to 0.31 Å. That took 6 steps for the vacancy and 1 step for the saddle.", "The easiest path, which crosses the crystal in the bc plane, takes 0.59 eV, by a calculation that rests partly on structures which only the potential relaxed.", "The potential's own barrier has no value, since the top of a hop that may decide the barrier changes from 1.05 to 0.77 eV between supercells of 80 and 320 atoms. Taken as they stand, its energies give 1.03 eV in this supercell.", "The search follows a limited number of forms and hops, and can miss a lower path. Of 13 candidate hops, 7 were followed to a saddle."]}, "run_times": {"this_property": ["The learned potential PET-MAD, relaxations and nudged elastic bands for a vacancy's hops (79 atoms, at least 7 paths, minima and saddles relaxed again with 319 atoms): 29 min on 16 vCPUs (AMD EPYC).", "The learned potential PET-MAD, finite-difference Hessian to precondition DFT's steps, 8 runs (79 atoms): 56 to 73 s each on 4 vCPUs (Intel Xeon), summing to 8.9 min.", "r²SCAN single point, 26 runs (79 atoms, 1 k-point, charged cell): 31 to 44 s each on 4 vCPUs (AMD EPYC), summing to 15 min.", "Together these used 9.4 vCPU-hours."]}}